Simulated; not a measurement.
{"formula": "Na4Cr2O8·3H2O", "space_group": "Fdd2", "property": "spin–orbit splittings at the band edges", "method": {"name": "r²SCAN with spin–orbit coupling", "program": "dft", "known_error": "In our tests on 11 semiconductors with no atom heavier than tellurium, r²SCAN's split-off energies were typically 5% under the measured ones (in Carrier and Wei, arXiv:cond-mat/0403409), while its gaps are usually too narrow, and its spin splittings have had only one test against measurement (Sakano et al., arXiv:1205.3005)."}, "notes": ["The bands, and so the gap, were made self-consistent with spin–orbit coupling, with no atom moved.", "Coordinates of k are in the reciprocal axes of the conventional cell.", "The remaining notes are on the crystal's structure and ground state.", "In a chromate or an alkali metal's vanadate, the gap in r²SCAN can be too wide, as four were by 15 to 23% in our tests."], "values": {"r²SCAN_gap_without_the_coupling_eV": 3.31, "r²SCAN_gap_with_the_coupling_eV": 3.31, "valence_top_at": "Γ", "conduction_bottom_at": "near k = (0.5, 0.17, 0.5)", "valence_spin_splitting_meV": 0, "valence_spin_splitting_coefficient_α_eV_Å": "under 0.05", "conduction_spin_splitting_meV": 0, "conduction_spin_splitting_coefficient_α_eV_Å": "under 0.05"}, "structure": {"cell": {"a": 8.596, "b": 34.828, "c": 6.742}, "sites": [["Na", "16b", 0.0428, 0.2463, 0], ["Na", "16b", 0.0883, 0.344, 0.8089], ["Cr", "16b", 0.0136, 0.0621, 0.0653], ["O", "8a", 0, 0, 0.525], ["O", "16b", 0.0544, 0.3941, 0.5657], ["O", "16b", 0.1033, 0.0535, 0.2772], ["O", "16b", 0.1131, 0.3972, 0.0451], ["O", "16b", 0.1171, 0.2176, 0.2916], ["O", "16b", 0.1108, 0.3072, 0.1323], ["H", "16b", 0.0269, 0.0214, 0.4352], ["H", "16b", 0.0641, 0.1647, 0.7313], ["H", "16b", 0.0761, 0.1354, 0.9013]], "relaxed_in": "r²SCAN", "starting_structure": "a calculated one from the Materials Project"}, "ground_state": {"method": "r²SCAN", "program": "dft", "energy_above_hull_meV_per_atom": 0, "magnetic_order": "none"}, "notes_on_the_results": {"notes": ["Without the coupling, neither edge is a threefold level that lies clear of the other bands, so no split-off energy is given.", "Spins at the valence edge: the band's two branches lie within 1 meV of each other. Near Γ they have no splitting that is linear in k, or one with a coefficient under 0.05 eV Å.", "Spins at the conduction edge: the band's two branches lie within 1 meV of each other. Near the zone-boundary point k = (0.5, 0.5, 0.5) they have no splitting that is linear in k, or one with a coefficient under 0.05 eV Å."]}, "run_times": {"this_property": ["r²SCAN+SOC single point with band energies (46 atoms, 25 k-points, with a search for the band edges over many further k-points): 1.9 min on 16 vCPUs (AMD EPYC)."]}}